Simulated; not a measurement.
{"material": "amorphous Y₂O₃", "defect": "O vacancy", "method": "These results are calculated by density functional theory, in the hybrid HSE06 unless a key names another functional. The film is modelled by 6 periodic cells, with no surface, which were chosen from 12 for a low energy and a wide gap. First the learned potential PET-MAD-S 1.6 quenched them from the melt at about 600 K/ps, with springs to keep hot anions from pairing. r²SCAN then aged each by keeping whichever of over 100 local disturbances lowered it, and r²SCAN+rVV10 relaxed it to zero stress. Plain r²SCAN then relaxed its atoms once more. Each site is a random O atom of a cell. The film only relaxes about the defect, and isn't melted or annealed with it. The search can move the defect by a bond or more, and to another place at each charge. Our plane-wave PAW DFT code relaxed each charge at fixed volume and spin, first in r²SCAN (500 eV) from distorted starts and from the neighbouring charges' structures, and then in HSE06 (450 eV) from the best of those, at the k-point (¼, ¼, ¼), with Γ too for the band edges. Spin–orbit coupling and zero-point motion are left out. Charged cells have Kumagai and Oba's correction, and vertical levels that of Gake et al., both in our own code, with the film's dielectric constants from perturbation theory in r²SCAN, at Γ in one to three of its cells.", "known_error": "In our tests, mostly on vacancies, H and main-group guests in oxides and nitrides, a site's thermodynamic level in HSE06 moved by 0.05 eV in VASP at the same structures (root mean square), by 0.2 in a cell four times as large, and by 0.2 with 60% more starts, which moved a mean of six sites by 0.1. Most hardly moved, and a few by 1 eV or more. Those starts moved HSE06's vertical levels by 0.4 eV, and formation energies in both HSE06 and r²SCAN by 0.2, apart from two sites in Si₃N₄. Where we compared them, HSE06's gaps of such cells lay from about 1.5 eV under measured ones (SiO₂ and AlN) to about 1 over (Nb₂O₅), so whether a level near an edge is in a real film's gap isn't settled.", "check_against_measurements": "In HSE06, eleven vertical levels in amorphous oxides were 0.9 eV from measured absorption, photoemission and detrapping energies (root mean square), which misses our bar of 0.6, though an absorption also has the attraction that these leave out. The error in a change was 1.2 eV, against 2.1 for predicting none. HSE06's thermodynamic levels in two silicate glasses failed against redox potentials in melts: under 80% of pairs were in order, and changes were worse than predicting none. A melt compensates each charge and these cells don't, and the errors follow the defect's charge, by about 1 eV for each unit.", "definitions": "A level is the Fermi level at which two relaxed charges are equal in energy, whatever barrier lies between them. A vertical level keeps the atoms of its first charge, and has no attraction between electron and hole. Each method's edges are its own highest filled and lowest empty levels of the same cell with nothing added. They can be tail states, and they and the film's own traps can lie on the miscoordinated atoms that a fast quench leaves. U is the level at which a charge gains an electron less that at which it loses one. It is given only at sites where every carrier is on or beside the defect, so its mean needn't be the difference of the mean levels. A carrier counts as spread if under about half of it lies in a sphere of 15 atoms' volume. So small a cell can't hold a shallow, hydrogen-like state. A state with no unpaired electron is spin-restricted. Each method has its own state of each charge, which is the lowest that it found, except that one with a spread carrier has to be 0.7 eV lower to count, and one with a carrier trapped elsewhere 0.5 eV. Charges that weren't tried can be lower, as the film itself can trap further carriers. A bond is any contact within 0.45 Å of the covalent radii's sum that no third atom bridges at over 80°. Formation energies have the Fermi level at the method's own valence edge, and exchange atoms with O₂ molecules. They leave out what the glass itself gained, where undoing the defect shows a gain. That as first relaxed is of the vacancy where it was made, with no search. An atom's spin or share is that in its Voronoi cell.", "charges_tried": ["+2", "+1", "0", "−1", "−2"], "site": "3 of 6", "place_angstrom": [9.44, 4.22, 9.52], "bonds_of_the_O_that_was_there_in_r2scan": "Y at 2.21, Y at 2.29, Y at 2.29, Y at 2.63, Y at 2.81 Å", "the_host_cells_atoms_by_number_of_bonds_in_r2scan": {"O": {"3": 8, "4": 50, "5": 5}, "Y": {"5": 8, "6": 29, "7": 5}}, "structure_before_relaxing_made_from_the_r2scan_host": {"lattice_angstrom": [[11.461, 0.265, 0.094], [0.265, 11.883, 0.125], [0.094, 0.125, 11.383]], "positions_angstrom": {"O1": [6.71, 1.31, 3.44], "O2": [4.58, 6.41, 10.09], "O3": [4.72, 5.18, 1.33], "O4": [3.62, 2.58, 8.12], "O5": [1.41, 2.02, 0.9], "O6": [9.84, 6.15, 3.15], "O7": [6.94, 0.76, 10.71], "O8": [3.59, 11.79, 5.67], "O9": [6.37, 10.37, 5.08], "O10": [2.15, 11.18, 8.25], "O11": [0.48, 10.54, 5.51], "O12": [2.15, 4.86, 11.24], "O13": [4.15, 1.92, 2.2], "O14": [1.6, 4.61, 2.91], "O15": [4.21, 11.12, 2.87], "O16": [2.88, 2.6, 5.21], "O17": [5.67, 2.54, 5.7], "O18": [8.7, 9.06, 3.64], "O19": [7.42, 6.36, 9.62], "O20": [11.04, 9.71, 8.73], "O21": [11.28, 8.02, 6.42], "O22": [7.31, 3.06, 0.83], "O23": [10.63, 5.05, 0.71], "O24": [3.86, 7.91, 2.62], "O25": [1.41, 9.98, 10.68], "O26": [9.98, 2.4, 0.68], "O27": [8.78, 3.75, 6.61], "O28": [8.49, 0.6, 5.7], "O29": [8.32, 6.71, 6.5], "O30": [1.1, 4.23, 8.65], "O31": [-0.27, 1.74, 9.38], "O32": [0.36, 8.18, 3.08], "O33": [2.91, 9.12, 5.62], "O34": [4.68, 5.31, 4.42], "O35": [1.42, 7.47, 0.61], "O36": [7.16, 11.08, 1.8], "O37": [1.02, 0.93, 3.74], "O38": [6.87, 3.22, 9.31], "O39": [7.2, 8.75, 0.53], "O40": [5.21, 5.1, 7.82], "O41": [10.17, 2.69, 3.69], "O42": [10.24, 11.42, 3.48], "O43": [10.7, 6.84, 9.01], "O44": [4.76, 9.11, 8.6], "O45": [5.89, 11.78, 7.91], "O46": [9.0, 0.25, 9.08], "O47": [8.81, 9.64, 6.3], "O48": [10.35, 11.24, 0.39], "O49": [10.15, 7.96, 0.41], "O50": [6.57, 7.58, 3.22], "O51": [7.8, 4.4, 3.88], "O52": [0.31, 1.78, 6.39], "O53": [4.58, 9.03, 11.45], "O54": [4.51, 3.21, 10.85], "O55": [1.48, 11.01, 1.97], "O56": [2.05, 7.65, 8.48], "O57": [11.37, 4.82, 5.98], "O58": [4.24, 12.1, 10.81], "O59": [2.87, 5.96, 6.44], "O60": [7.75, 5.72, 1.06], "O61": [5.25, 7.91, 6.1], "O62": [7.92, 9.5, 9.15], "Y63": [11.04, 1.03, 2.0], "Y64": [9.46, 8.31, 7.87], "Y65": [5.46, 9.4, 2.04], "Y66": [8.03, 11.24, 3.84], "Y67": [7.23, 8.31, 5.23], "Y68": [8.01, 11.31, 7.62], "Y69": [7.66, 2.53, 5.04], "Y70": [4.81, 10.2, 6.58], "Y71": [10.77, 3.45, 7.81], "Y72": [10.59, 9.27, 4.7], "Y73": [9.08, 3.98, 2.0], "Y74": [9.42, 5.37, 5.15], "Y75": [1.3, 9.39, 7.14], "Y76": [3.5, 6.97, 0.63], "Y77": [10.61, 0.78, 5.13], "Y78": [6.14, 5.49, 2.93], "Y79": [0.55, 7.94, 10.06], "Y80": [7.42, 4.87, 7.98], "Y81": [0.34, 3.37, 10.84], "Y82": [11.73, 9.68, 1.36], "Y83": [3.05, 3.69, 1.46], "Y84": [4.22, 4.07, 6.13], "Y85": [2.85, 0.4, 1.17], "Y86": [11.43, 11.69, 9.73], "Y87": [4.18, 7.09, 7.9], "Y88": [8.35, 10.78, 11.15], "Y89": [3.31, 4.37, 9.44], "Y90": [0.86, 6.01, 7.26], "Y91": [8.53, 7.68, 1.98], "Y92": [6.23, 4.71, 11.03], "Y93": [2.33, 1.22, 7.0], "Y94": [0.31, 6.13, 2.0], "Y95": [6.3, 8.26, 10.08], "Y96": [3.45, 10.3, 9.93], "Y97": [6.14, 1.29, 1.32], "Y98": [5.28, 1.55, 9.31], "Y99": [0.92, 3.1, 4.39], "Y100": [3.65, 7.23, 4.65], "Y101": [4.55, 1.22, 4.29], "Y102": [9.39, 6.13, 10.63], "Y103": [8.68, 2.21, 10.31], "Y104": [2.3, 10.75, 4.1]}}, "gap_in_hse06_ev": 5.29, "gap_in_r2scan_ev": 4.3, "levels": [{"charges": "+2/+1", "above_valence_edge_in_hse06_ev": 4.05, "below_conduction_edge_in_hse06_ev": 1.25, "above_valence_edge_in_r2scan_ev": 3.23}, {"charges": "+1/0", "above_valence_edge_in_hse06_ev": 4.39, "below_conduction_edge_in_hse06_ev": 0.9, "above_valence_edge_in_r2scan_ev": 3.66}, {"charges": "0/−1", "above_valence_edge_in_hse06_ev": 5.25, "below_conduction_edge_in_hse06_ev": 0.04, "above_valence_edge_in_r2scan_ev": 4.37}, {"charges": "−1/−2", "above_valence_edge_in_hse06_ev": 4.78, "below_conduction_edge_in_hse06_ev": 0.51, "above_valence_edge_in_r2scan_ev": 4.56, "notes_on_hse06": ["Here a carrier lies mainly on the film's atoms beyond the defect's first neighbours at charge −2, in a trap that the film has anyway or that the defect made, or the defect has moved."]}, {"charges": "0/−2", "above_valence_edge_in_hse06_ev": 5.02, "below_conduction_edge_in_hse06_ev": 0.27, "above_valence_edge_in_r2scan_ev": 4.46, "notes_on_hse06": ["Here a carrier lies mainly on the film's atoms beyond the defect's first neighbours at charge −2, in a trap that the film has anyway or that the defect made, or the defect has moved."]}], "vertical_levels": [{"from_charge": "+1", "to_charge": "+2", "above_valence_edge_in_hse06_ev": 2.76, "below_conduction_edge_in_hse06_ev": 2.53}, {"from_charge": "+1", "to_charge": "0", "above_valence_edge_in_hse06_ev": 5.29, "below_conduction_edge_in_hse06_ev": 0.0}, {"from_charge": "0", "to_charge": "+1", "above_valence_edge_in_hse06_ev": 3.26, "below_conduction_edge_in_hse06_ev": 2.04}, {"from_charge": "−1", "to_charge": "0", "above_valence_edge_in_hse06_ev": 4.48, "below_conduction_edge_in_hse06_ev": 0.82}], "u_by_charge_in_hse06_ev": {"+1": 0.35, "0": 0.86}, "neutral_formation_energy_as_first_relaxed_in_hse06_ev": 6.46, "neutral_formation_energy_as_first_relaxed_in_r2scan_ev": 6.78, "states_in_hse06": [{"charge": "+2", "unpaired_electrons": 0, "lowest_of_the_charges_tried_at_fermi_levels": "below 4.05 eV", "formation_energy_in_hse06_ev": -1.98, "formation_energy_in_r2scan_ev": -0.11, "correction_included_in_hse06_ev": 0.25, "O_atoms_that_moved_over_1.2_angstrom_and_may_have_moved_the_defect": 1, "unpaired_electrons_tried_in_either_method": [0], "starts": {"HSE06": 1, "r²SCAN": 10}, "largest_force_ev_per_angstrom": 0.043, "relaxed_positions_of_atoms_that_moved_over_0.15_angstrom": {"O2": [4.83, 6.45, 10.12], "O7": [6.94, 0.9, 10.62], "O12": [2.37, 4.69, 11.21], "O19": [7.74, 6.92, 9.21], "O23": [10.67, 5.06, 0.56], "O24": [3.97, 7.76, 2.62], "O31": [-0.51, 1.93, 9.46], "O38": [8.35, 4.24, 9.65], "O54": [4.94, 3.15, 10.55], "O58": [4.12, 11.99, 10.74], "O62": [7.91, 9.71, 9.2], "Y80": [7.45, 5.24, 7.81], "Y81": [0.5, 3.37, 10.89], "Y83": [3.04, 3.68, 1.61], "Y89": [3.46, 4.24, 9.39], "Y95": [6.33, 8.41, 10.06], "Y96": [3.32, 10.17, 9.93], "Y98": [5.13, 1.25, 9.31], "Y103": [8.82, 2.19, 10.46]}}, {"charge": "+1", "unpaired_electrons": 1, "carriers": "on or beside the defect", "lowest_of_the_charges_tried_at_fermi_levels": "above 4.05 eV and below 4.39 eV", "formation_energy_in_hse06_ev": 2.07, "formation_energy_in_r2scan_ev": 3.12, "correction_included_in_hse06_ev": 0.03, "O_atoms_that_moved_over_1.2_angstrom_and_may_have_moved_the_defect": 1, "atoms_with_most_spin": [{"atom": "Y80", "spin": 0.19, "from_where_the_vacancy_was_made_angstrom": 2.7, "bonds": "O at 2.21, O at 2.21, O at 2.22, O at 2.35, O at 2.40 Å"}, {"atom": "Y98", "spin": 0.18, "from_where_the_vacancy_was_made_angstrom": 5.1, "bonds": "O at 2.22, O at 2.22, O at 2.28, O at 2.28, O at 2.34 Å"}, {"atom": "Y103", "spin": 0.14, "from_where_the_vacancy_was_made_angstrom": 2.3, "bonds": "O at 2.22, O at 2.26, O at 2.31, O at 2.33, O at 2.42, O at 2.43 Å"}, {"atom": "Y92", "spin": 0.1, "from_where_the_vacancy_was_made_angstrom": 3.7, "bonds": "O at 2.21, O at 2.25, O at 2.27, O at 2.35, O at 2.46, O at 2.48 Å"}], "unpaired_electrons_tried_in_either_method": [1], "starts": {"HSE06": 1, "r²SCAN": 21}, "largest_force_ev_per_angstrom": 0.043, "relaxed_positions_of_atoms_that_moved_over_0.15_angstrom": {"O12": [2.23, 4.73, 11.23], "O22": [7.38, 3.1, 0.7], "O38": [9.16, 4.21, 9.42], "O54": [4.73, 3.2, 10.71], "Y80": [7.48, 5.01, 7.91], "Y98": [5.19, 1.4, 9.29]}}, {"charge": "0", "unpaired_electrons": 0, "carriers": "on or beside the defect", "lowest_of_the_charges_tried_at_fermi_levels": "above 4.39 eV and below 5.02 eV", "formation_energy_in_hse06_ev": 6.46, "formation_energy_in_r2scan_ev": 6.78, "shortest_new_or_shortened_unbridged_contacts_between_the_films_cations": ["Y102–Y103 at 4.05 Å"], "other_minima": [{"uncorrected_energy_over_this_in_hse06_ev": 0.32, "unpaired_electrons": 2, "carriers": "some trapped elsewhere in the film"}], "unpaired_electrons_tried_in_either_method": [0, 2], "starts": {"HSE06": 2, "r²SCAN": 28}, "largest_force_ev_per_angstrom": 0.038}, {"charge": "−1", "unpaired_electrons": 1, "carriers": "on or beside the defect", "formation_energy_in_hse06_ev": 11.72, "formation_energy_in_r2scan_ev": 11.15, "correction_included_in_hse06_ev": 0.14, "shortest_new_or_shortened_unbridged_contacts_between_the_films_cations": ["Y102–Y103 at 3.89 Å"], "atoms_with_most_spin": [{"atom": "Y102", "spin": 0.25, "from_where_the_vacancy_was_made_angstrom": 2.2, "bonds": "O at 2.20, O at 2.21, O at 2.25, O at 2.45, O at 2.59, Y at 3.89 Å"}, {"atom": "Y92", "spin": 0.14, "from_where_the_vacancy_was_made_angstrom": 3.5, "bonds": "O at 2.24, O at 2.32, O at 2.33, O at 2.37, O at 2.40, O at 2.53, O at 2.67 Å"}, {"atom": "Y103", "spin": 0.11, "from_where_the_vacancy_was_made_angstrom": 2.3, "bonds": "O at 2.25, O at 2.28, O at 2.33, O at 2.40, O at 2.53, O at 2.64, Y at 3.89 Å"}], "other_minima": [{"uncorrected_energy_over_this_in_hse06_ev": -0.26, "unpaired_electrons": 1, "carriers": "some trapped elsewhere in the film"}], "unpaired_electrons_tried_in_either_method": [1], "starts": {"HSE06": 3, "r²SCAN": 22}, "largest_force_ev_per_angstrom": 0.009}, {"charge": "−2", "unpaired_electrons": 0, "carriers": "some trapped elsewhere in the film", "lowest_of_the_charges_tried_at_fermi_levels": "above 5.02 eV", "formation_energy_in_hse06_ev": 16.5, "formation_energy_in_r2scan_ev": 15.71, "correction_included_in_hse06_ev": 0.44, "shortest_new_or_shortened_unbridged_contacts_between_the_films_cations": ["Y102–Y103 at 4.17 Å"], "trapped_pairs": [{"what": "a pair of electrons", "mainly_on": [{"atom": "Y89", "share": 0.23, "from_where_the_vacancy_was_made_angstrom": 5.1, "bonds": "O at 2.14, O at 2.22, O at 2.23, O at 2.31, Y at 3.38 Å"}, {"atom": "Y87", "share": 0.15, "from_where_the_vacancy_was_made_angstrom": 6.2, "bonds": "O at 2.21, O at 2.27, O at 2.27, O at 2.34, O at 2.42, O at 2.45, Y at 3.38 Å"}, {"atom": "Y90", "share": 0.12, "from_where_the_vacancy_was_made_angstrom": 4.1, "bonds": "O at 2.15, O at 2.19, O at 2.22, O at 2.36, O at 2.37 Å"}, {"atom": "Y79", "share": 0.11, "from_where_the_vacancy_was_made_angstrom": 4.9, "bonds": "O at 2.17, O at 2.17, O at 2.19, O at 2.35, O at 2.37, O at 2.79 Å"}]}], "other_minima": [{"uncorrected_energy_over_this_in_hse06_ev": 0.58, "unpaired_electrons": 0, "carriers": "on or beside the defect"}], "unpaired_electrons_tried_in_either_method": [0], "starts": {"HSE06": 2, "r²SCAN": 20}, "largest_force_ev_per_angstrom": 0.016, "relaxed_positions_of_atoms_that_moved_over_0.15_angstrom": {"O2": [5.12, 6.44, 10.19], "O3": [4.71, 5.02, 1.32], "O5": [1.42, 1.89, 0.79], "O6": [10.09, 6.67, 3.51], "O9": [6.48, 10.41, 5.23], "O10": [2.03, 11.31, 8.22], "O11": [0.29, 10.4, 5.28], "O12": [2.09, 4.71, 11.29], "O13": [4.05, 1.75, 2.18], "O15": [4.1, 10.89, 2.76], "O18": [8.87, 9.26, 3.64], "O19": [7.96, 6.76, 9.3], "O21": [11.42, 7.94, 6.58], "O23": [10.63, 5.05, 0.9], "O24": [4.21, 7.56, 2.52], "O25": [1.54, 10.04, 10.73], "O30": [1.05, 3.94, 8.67], "O31": [-0.5, 1.75, 9.45], "O32": [0.75, 8.29, 3.12], "O35": [1.58, 7.42, 0.61], "O37": [0.84, 0.98, 3.71], "O40": [5.37, 5.21, 7.68], "O41": [10.1, 3.22, 3.89], "O42": [9.92, 12.07, 3.34], "O43": [10.93, 6.83, 9.16], "O44": [5.07, 9.1, 8.55], "O47": [8.87, 9.53, 6.43], "O49": [10.33, 7.91, 0.63], "O50": [6.75, 7.72, 3.27], "O51": [7.71, 4.54, 3.81], "O56": [2.47, 8.43, 8.51], "O59": [2.85, 6.1, 6.36], "O62": [8.05, 9.62, 9.23], "Y64": [9.5, 8.22, 8.03], "Y72": [10.69, 8.76, 4.71], "Y74": [9.48, 5.25, 5.08], "Y76": [3.67, 6.87, 0.51], "Y78": [6.03, 5.71, 2.9], "Y79": [0.94, 7.89, 9.95], "Y80": [7.5, 5.02, 7.94], "Y82": [11.85, 9.58, 1.28], "Y85": [2.84, 0.23, 1.03], "Y89": [3.1, 4.22, 9.47], "Y90": [0.95, 5.89, 7.35], "Y91": [8.6, 7.77, 2.06], "Y95": [6.47, 8.29, 10.07], "Y96": [3.51, 10.2, 9.75], "Y102": [9.52, 6.26, 10.74]}}]}